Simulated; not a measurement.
{"material": "amorphous Sc₀.₅Y₀.₅O₁.₀₉N₀.₂₇ on GaN", "family": "amorphous insulators on GaN and silicon carbide", "design": {"channel": "GaN", "host": "Y", "guest": "Sc", "share": 0.5, "nitrogen": 0.2}, "what": "one periodic stack of amorphous Sc₀.₅Y₀.₅O₁.₀₉N₀.₂₇ and GaN(0001), with two interfaces", "formula": "Ga120Sc23Y23H18N134O57", "method": "Quenched from the melt with the learned potential PET-MAD, and partly relaxed in r²SCAN with the channel's inner planes held. The barriers use this stack's line-up, HSE06 edges for the channel, and dielectric-dependent PBE0 edges for the vibrating glass. The channel is two mirrored halves, whose backs are capped with hydrogen and face each other across a gap.", "check_against_measurements": {"summary": "Barriers for holes were compared with 18 photoemission values from three groups, mostly of simple oxides on GaN. A change of insulator within one group's values was 0.63 eV off, against 1.03 eV for predicting no change, but among the metal oxides alone it was hardly better than predicting no change. Barriers for electrons failed the same check (1.6 eV off, no better than no change), and oxynitrides, the interface's own dipole and the other properties are unchecked.", "properties": {"barrier for holes": {"bar": "missed, with an error in a change of 0.63 eV, where 0.5 was allowed and predicting no change gives 1.03", "least_change_taken_as_resolved": "0.65 eV"}}, "failed": {"barrier for electrons": "an error in a change of 1.63 eV, against a bar of 0.50 and 1.60 for predicting no change"}}, "known_limit": "Against 12 measured cases on GaN and SiC, ten of this method's conduction edges were within about 0.8 eV, as often high as low. MgO's was about 3 eV too low, and that of an oxide of Al and Ti 1.5 eV too high. So a change in the barrier for electrons between insulators was no better than predicting none.", "caveats": ["By our own rule, a cell is partly crystallised if its cations' strongest Bragg peak is over half a perfect crystal's. Glassy ones have 0.15 to 0.4 of it, and some lie between.", "The hybrid's gaps of these glasses can miss those of real films by about 2 eV either way. Silica's is 9.9 eV against a measured 8.9 (Afanas'ev and Stesmans, 2000), and MgO's barriers on GaN are 2.3 eV for holes and 0.1 for electrons, against a measured 1.2 and 2.8 (Supardan and colleagues, 2019)."], "quench_ps": 13.8, "partly_crystallised": false, "strongest_bragg_peak_of_the_cations": 0.182, "barriers_ev": {"electrons": 0.775, "holes": 0.191}, "r2scan_gap_at_one_k_point_ev": 1.83, "largest_force_left_ev_angstrom": 0.05, "structure_from_learned_potential": {"lattice_angstrom": [[9.567, 5.524, 0.0], [-9.567, 5.524, 0.0], [0.0, 0.0, 46.147]], "sites_fractional": [["Ga", 0.0018, 0.4926, 0.6064], ["Ga", 0.1691, 0.83, 0.6071], ["Ga", 0.0031, 0.9954, 0.6087], ["Ga", 0.17, 0.3277, 0.6075], ["Ga", 0.3361, 0.6652, 0.608], ["Ga", 0.3358, 0.1618, 0.6103], ["Ga", 0.5039, 0.4949, 0.6104], ["Ga", 0.6688, 0.8256, 0.6112], ["Ga", 0.5036, 0.9952, 0.6087], ["Ga", 0.6697, 0.3272, 0.6089], ["Ga", 0.8343, 0.6627, 0.6062], ["Ga", 0.8358, 0.1594, 0.6094], ["N", 0.1685, 0.6628, 0.5939], ["N", 0.3374, 0.9975, 0.5954], ["N", 0.1711, 0.1605, 0.5944], ["N", 0.3377, 0.4979, 0.5948], ["N", 0.5048, 0.831, 0.5949], ["N", 0.5012, 0.3268, 0.5954], ["N", 0.6668, 0.6615, 0.5943], ["N", 0.8344, 0.9923, 0.5951], ["N", 0.6688, 0.1609, 0.5945], ["N", 0.834, 0.4941, 0.5941], ["N", 0.0025, 0.83, 0.5939], ["N", 0.0014, 0.3264, 0.5937], ["Ga", 0.1672, 0.6662, 0.5515], ["Ga", 0.3345, 0.0006, 0.5522], ["Ga", 0.1674, 0.1656, 0.552], ["Ga", 0.3344, 0.4999, 0.5522], ["Ga", 0.5013, 0.8333, 0.5523], ["Ga", 0.4999, 0.3326, 0.5526], ["Ga", 0.6659, 0.6663, 0.5521], ["Ga", 0.833, 0.9985, 0.5525], ["Ga", 0.6672, 0.1659, 0.5522], ["Ga", 0.8329, 0.4988, 0.5516], ["Ga", 0.0003, 0.8335, 0.5516], ["Ga", 0.9999, 0.3318, 0.5516], ["N", 0.0, 0.5, 0.5379], ["N", 0.1667, 0.8333, 0.5379], ["N", 0.0, 0.0, 0.5379], ["N", 0.1667, 0.3333, 0.5379], ["N", 0.3333, 0.6667, 0.5379], ["N", 0.3333, 0.1667, 0.5379], ["N", 0.5, 0.5, 0.5379], ["N", 0.6667, 0.8333, 0.5379], ["N", 0.5, 0.0, 0.5379], ["N", 0.6667, 0.3333, 0.5379], ["N", 0.8333, 0.6667, 0.5379], ["N", 0.8333, 0.1667, 0.5379], ["Ga", 0.0, 0.5, 0.4954], ["Ga", 0.1667, 0.8333, 0.4954], ["Ga", 0.0, 0.0, 0.4954], ["Ga", 0.1667, 0.3333, 0.4954], ["Ga", 0.3333, 0.6667, 0.4954], ["Ga", 0.3333, 0.1667, 0.4954], ["Ga", 0.5, 0.5, 0.4954], ["Ga", 0.6667, 0.8333, 0.4954], ["Ga", 0.5, 0.0, 0.4954], ["Ga", 0.6667, 0.3333, 0.4954], ["Ga", 0.8333, 0.6667, 0.4954], ["Ga", 0.8333, 0.1667, 0.4954], ["N", 0.1667, 0.6667, 0.4816], ["N", 0.3333, 1.0, 0.4816], ["N", 0.1667, 0.1667, 0.4816], ["N", 0.3333, 0.5, 0.4816], ["N", 0.5, 0.8333, 0.4816], ["N", 0.5, 0.3333, 0.4816], ["N", 0.6667, 0.6667, 0.4816], ["N", 0.8333, 1.0, 0.4816], ["N", 0.6667, 0.1667, 0.4816], ["N", 0.8333, 0.5, 0.4816], ["N", 0.0, 0.8333, 0.4816], ["N", 1.0, 0.3333, 0.4816], ["Ga", 0.1667, 0.6667, 0.4392], ["Ga", 0.3333, 1.0, 0.4392], ["Ga", 0.1667, 0.1667, 0.4392], ["Ga", 0.3333, 0.5, 0.4392], ["Ga", 0.5, 0.8333, 0.4392], ["Ga", 0.5, 0.3333, 0.4392], ["Ga", 0.6667, 0.6667, 0.4392], ["Ga", 0.8333, 1.0, 0.4392], ["Ga", 0.6667, 0.1667, 0.4392], ["Ga", 0.8333, 0.5, 0.4392], ["Ga", 0.0, 0.8333, 0.4392], ["Ga", 1.0, 0.3333, 0.4392], ["N", 0.0, 0.5, 0.4253], ["N", 0.1667, 0.8333, 0.4253], ["N", 0.0, 0.0, 0.4253], ["N", 0.1667, 0.3333, 0.4253], ["N", 0.3333, 0.6667, 0.4253], ["N", 0.3333, 0.1667, 0.4253], ["N", 0.5, 0.5, 0.4253], ["N", 0.6667, 0.8333, 0.4253], ["N", 0.5, 0.0, 0.4253], ["N", 0.6667, 0.3333, 0.4253], ["N", 0.8333, 0.6667, 0.4253], ["N", 0.8333, 0.1667, 0.4253], ["Ga", 0.0, 0.5, 0.3829], ["Ga", 0.1667, 0.8333, 0.3829], ["Ga", 0.0, 0.0, 0.3829], ["Ga", 0.1667, 0.3333, 0.3829], ["Ga", 0.3333, 0.6667, 0.3829], ["Ga", 0.3333, 0.1667, 0.3829], ["Ga", 0.5, 0.5, 0.3829], ["Ga", 0.6667, 0.8333, 0.3829], ["Ga", 0.5, 0.0, 0.3829], ["Ga", 0.6667, 0.3333, 0.3829], ["Ga", 0.8333, 0.6667, 0.3829], ["Ga", 0.8333, 0.1667, 0.3829], ["N", 0.1667, 0.6667, 0.369], ["N", 0.3333, 1.0, 0.369], ["N", 0.1667, 0.1667, 0.369], ["N", 0.3333, 0.5, 0.369], ["N", 0.5, 0.8333, 0.369], ["N", 0.5, 0.3333, 0.369], ["N", 0.6667, 0.6667, 0.369], ["N", 0.8333, 1.0, 0.369], ["N", 0.6667, 0.1667, 0.369], ["N", 0.8333, 0.5, 0.369], ["N", 0.0, 0.8333, 0.369], ["N", 1.0, 0.3333, 0.369], ["H", 0.3333, 1.0, 0.3469], ["H", 0.1667, 0.1667, 0.3469], ["H", 0.3333, 0.5, 0.3469], ["H", 0.5, 0.8333, 0.3469], ["H", 0.6667, 0.6667, 0.3469], ["H", 0.6667, 0.1667, 0.3469], ["H", 0.8333, 0.5, 0.3469], ["H", 0.0, 0.8333, 0.3469], ["H", 1.0, 0.3333, 0.3469], ["Ga", 0.9994, 0.5134, 0.9976], ["Ga", 0.1698, 0.8431, 0.9991], ["Ga", 0.0084, 0.0039, 0.0046], ["Ga", 0.1598, 0.3323, 0.9968], ["Ga", 0.3294, 0.6678, 0.9942], ["Ga", 0.339, 0.1784, 0.0006], ["Ga", 0.5049, 0.5122, 0.9991], ["Ga", 0.6654, 0.8458, 0.9983], ["Ga", 0.4939, 0.005, 0.995], ["Ga", 0.6669, 0.3433, 0.9992], ["Ga", 0.8341, 0.6743, 0.0088], ["Ga", 0.8322, 0.179, 0.0094], ["N", 0.1672, 0.6733, 0.0124], ["N", 0.3354, 0.0091, 0.014], ["N", 0.1709, 0.1757, 0.0151], ["N", 0.3304, 0.5015, 0.0118], ["N", 0.4963, 0.838, 0.0117], ["N", 0.505, 0.3464, 0.0142], ["N", 0.6699, 0.6812, 0.0142], ["N", 0.8364, 0.0104, 0.0139], ["N", 0.6614, 0.1725, 0.0133], ["N", 0.8326, 0.5057, 0.0147], ["N", 0.0029, 0.8353, 0.0165], ["N", 0.0006, 0.3464, 0.014], ["Ga", 0.1679, 0.6679, 0.0548], ["Ga", 0.3339, 0.0011, 0.0557], ["Ga", 0.1692, 0.1698, 0.0566], ["Ga", 0.3326, 0.5008, 0.0545], ["Ga", 0.4976, 0.8334, 0.0544], ["Ga", 0.5003, 0.3352, 0.0561], ["Ga", 0.6644, 0.6678, 0.0571], ["Ga", 0.8328, 0.9989, 0.0572], ["Ga", 0.6619, 0.1661, 0.0567], ["Ga", 0.8338, 0.4984, 0.0571], ["Ga", 0.0029, 0.8343, 0.0583], ["Ga", 0.0039, 0.3378, 0.0568], ["N", 0.0, 0.5, 0.0702], ["N", 0.1667, 0.8333, 0.0702], ["N", 0.0, 0.0, 0.0702], ["N", 0.1667, 0.3333, 0.0702], ["N", 0.3333, 0.6667, 0.0702], ["N", 0.3333, 0.1667, 0.0702], ["N", 0.5, 0.5, 0.0702], ["N", 0.6667, 0.8333, 0.0702], ["N", 0.5, 0.0, 0.0702], ["N", 0.6667, 0.3333, 0.0702], ["N", 0.8333, 0.6667, 0.0702], ["N", 0.8333, 0.1667, 0.0702], ["Ga", 0.0, 0.5, 0.1126], ["Ga", 0.1667, 0.8333, 0.1126], ["Ga", 0.0, 0.0, 0.1126], ["Ga", 0.1667, 0.3333, 0.1126], ["Ga", 0.3333, 0.6667, 0.1126], ["Ga", 0.3333, 0.1667, 0.1126], ["Ga", 0.5, 0.5, 0.1126], ["Ga", 0.6667, 0.8333, 0.1126], ["Ga", 0.5, 0.0, 0.1126], ["Ga", 0.6667, 0.3333, 0.1126], ["Ga", 0.8333, 0.6667, 0.1126], ["Ga", 0.8333, 0.1667, 0.1126], ["N", 0.1667, 0.6667, 0.1264], ["N", 0.3333, 1.0, 0.1264], ["N", 0.1667, 0.1667, 0.1264], ["N", 0.3333, 0.5, 0.1264], ["N", 0.5, 0.8333, 0.1264], ["N", 0.5, 0.3333, 0.1264], ["N", 0.6667, 0.6667, 0.1264], ["N", 0.8333, 1.0, 0.1264], ["N", 0.6667, 0.1667, 0.1264], ["N", 0.8333, 0.5, 0.1264], ["N", 0.0, 0.8333, 0.1264], ["N", 1.0, 0.3333, 0.1264], ["Ga", 0.1667, 0.6667, 0.1688], ["Ga", 0.3333, 1.0, 0.1688], ["Ga", 0.1667, 0.1667, 0.1688], ["Ga", 0.3333, 0.5, 0.1688], ["Ga", 0.5, 0.8333, 0.1688], ["Ga", 0.5, 0.3333, 0.1688], ["Ga", 0.6667, 0.6667, 0.1688], ["Ga", 0.8333, 1.0, 0.1688], ["Ga", 0.6667, 0.1667, 0.1688], ["Ga", 0.8333, 0.5, 0.1688], ["Ga", 0.0, 0.8333, 0.1688], ["Ga", 1.0, 0.3333, 0.1688], ["N", 0.0, 0.5, 0.1827], ["N", 0.1667, 0.8333, 0.1827], ["N", 0.0, 0.0, 0.1827], ["N", 0.1667, 0.3333, 0.1827], ["N", 0.3333, 0.6667, 0.1827], ["N", 0.3333, 0.1667, 0.1827], ["N", 0.5, 0.5, 0.1827], ["N", 0.6667, 0.8333, 0.1827], ["N", 0.5, 0.0, 0.1827], ["N", 0.6667, 0.3333, 0.1827], ["N", 0.8333, 0.6667, 0.1827], ["N", 0.8333, 0.1667, 0.1827], ["Ga", 0.0, 0.5, 0.2251], ["Ga", 0.1667, 0.8333, 0.2251], ["Ga", 0.0, 0.0, 0.2251], ["Ga", 0.1667, 0.3333, 0.2251], ["Ga", 0.3333, 0.6667, 0.2251], ["Ga", 0.3333, 0.1667, 0.2251], ["Ga", 0.5, 0.5, 0.2251], ["Ga", 0.6667, 0.8333, 0.2251], ["Ga", 0.5, 0.0, 0.2251], ["Ga", 0.6667, 0.3333, 0.2251], ["Ga", 0.8333, 0.6667, 0.2251], ["Ga", 0.8333, 0.1667, 0.2251], ["N", 0.1667, 0.6667, 0.239], ["N", 0.3333, 1.0, 0.239], ["N", 0.1667, 0.1667, 0.239], ["N", 0.3333, 0.5, 0.239], ["N", 0.5, 0.8333, 0.239], ["N", 0.5, 0.3333, 0.239], ["N", 0.6667, 0.6667, 0.239], ["N", 0.8333, 1.0, 0.239], ["N", 0.6667, 0.1667, 0.239], ["N", 0.8333, 0.5, 0.239], ["N", 0.0, 0.8333, 0.239], ["N", 1.0, 0.3333, 0.239], ["H", 0.3333, 1.0, 0.2611], ["H", 0.1667, 0.1667, 0.2611], ["H", 0.3333, 0.5, 0.2611], ["H", 0.5, 0.8333, 0.2611], ["H", 0.6667, 0.6667, 0.2611], ["H", 0.6667, 0.1667, 0.2611], ["H", 0.8333, 0.5, 0.2611], ["H", 0.0, 0.8333, 0.2611], ["H", 1.0, 0.3333, 0.2611], ["O", 0.1806, 0.9284, 0.9008], ["O", 0.9262, 0.5095, 0.8979], ["O", 0.8617, 0.2623, 0.7683], ["Y", 0.5966, 0.3271, 0.8035], ["Sc", 0.4867, 0.4052, 0.879], ["Y", 0.1574, 0.3649, 0.8543], ["N", 0.6764, 0.5064, 0.7061], ["O", 0.9183, 0.2515, 0.8629], ["Sc", 0.5465, 0.4854, 0.7383], ["O", 0.0042, 0.492, 0.6471], ["O", 0.3805, 0.3155, 0.7175], ["N", 0.1997, 0.0664, 0.7763], ["Sc", 0.1453, 0.7717, 0.7363], ["Sc", 0.8477, 0.066, 0.8825], ["N", 0.489, 0.026, 0.9549], ["O", 0.3087, 0.7936, 0.7115], ["O", 0.1664, 0.8227, 0.6476], ["Y", 0.0949, 0.6342, 0.865], ["Y", 0.4776, 0.5764, 0.8033], ["N", 0.0979, 0.5035, 0.8288], ["O", 0.0589, 0.2329, 0.8146], ["Y", 0.1776, 0.0615, 0.9357], ["O", 0.6949, 0.8884, 0.9588], ["N", 0.647, 0.9557, 0.7631], ["Sc", 0.1632, 0.1617, 0.6703], ["O", 0.2711, 0.7965, 0.7812], ["O", 0.6957, 0.6534, 0.8171], ["Sc", 0.8063, 0.5244, 0.9316], ["Sc", 0.0091, 0.3311, 0.6673], ["Sc", 0.0043, 0.6562, 0.6637], ["O", 0.3296, 0.1449, 0.6534], ["O", 0.0176, 0.0001, 0.6494], ["O", 0.7244, 0.486, 0.7671], ["Y", 0.9622, 0.8418, 0.8854], ["N", 0.1111, 0.2991, 0.9571], ["O", 0.8725, 0.9038, 0.7885], ["Sc", 0.5148, 0.2249, 0.934], ["Y", 0.3158, 0.9568, 0.6791], ["Sc", 0.6858, 0.6404, 0.6706], ["N", 0.6644, 0.8075, 0.6529], ["O", 0.9615, 0.5195, 0.9587], ["O", 0.0077, 0.9797, 0.9661], ["Sc", 0.6489, 0.8258, 0.733], ["Y", 0.5048, 0.9482, 0.8004], ["Sc", 0.6472, 0.7225, 0.9307], ["N", 0.822, 0.1828, 0.919], ["O", 0.5247, 0.7784, 0.8263], ["O", 0.7667, 0.3484, 0.8307], ["O", 0.8174, 0.7079, 0.9215], ["Y", 0.8457, 0.9843, 0.6766], ["N", 0.5153, 0.4859, 0.6515], ["O", 0.6719, 0.3659, 0.9598], ["O", 0.1868, 0.973, 0.7181], ["Y", 0.328, 0.469, 0.9369], ["Y", 0.5211, 0.3222, 0.6783], ["O", 0.6429, 0.4034, 0.9044], ["O", 0.3005, 0.7583, 0.8848], ["Sc", 0.1672, 0.588, 0.7885], ["O", 0.5375, 0.5635, 0.9604], ["O", 0.6407, 0.872, 0.899], ["O", 0.8417, 0.8796, 0.7212], ["O", 0.5005, 0.9861, 0.6512], ["Y", 0.365, 0.0699, 0.8703], ["Y", 0.16, 0.893, 0.8052], ["O", 0.835, 0.2937, 0.7072], ["Sc", 0.0259, 0.9669, 0.747], ["Y", 0.7338, 0.2971, 0.8777], ["Y", 0.2962, 0.826, 0.9322], ["Sc", 0.009, 0.2988, 0.7287], ["O", 0.0439, 0.7832, 0.8465], ["O", 0.1718, 0.8708, 0.9602], ["O", 0.5005, 0.5787, 0.9026], ["O", 0.664, 0.3017, 0.649], ["Y", 0.8486, 0.49, 0.7286], ["Y", 0.3675, 0.1417, 0.7435], ["Y", 0.4543, 0.7059, 0.8727], ["O", 0.4814, 0.6639, 0.7074], ["O", 0.3474, 0.6781, 0.6485], ["O", 0.3573, 0.211, 0.9611], ["Sc", 0.8475, 0.0733, 0.7796], ["O", 0.8448, 0.6623, 0.6467], ["N", 0.1702, 0.3187, 0.6482], ["O", 0.6136, 0.6656, 0.7615], ["O", 0.0267, 0.1552, 0.7534], ["O", 0.5009, 0.2865, 0.8484], ["O", 1.0, 0.6733, 0.7057], ["O", 0.8551, 0.9164, 0.8584], ["O", 0.3627, 0.9843, 0.8279], ["Sc", 0.62, 0.0206, 0.924], ["O", 0.5325, 0.1457, 0.7737], ["O", 0.9855, 0.0402, 0.908], ["N", 0.3093, 0.6488, 0.9537], ["O", 0.0793, 0.5637, 0.7496], ["O", 0.0182, 0.1732, 0.6966], ["Sc", 0.7956, 0.6904, 0.7793], ["O", 0.3502, 0.2401, 0.902], ["Y", 0.6627, 0.1299, 0.7379], ["Sc", 0.6792, 0.1544, 0.6705], ["Sc", 0.9019, 0.2936, 0.819], ["Y", 0.2057, 0.2653, 0.7818], ["O", 0.5071, 0.1348, 0.7057], ["Sc", 0.5103, 0.8221, 0.6721], ["Y", 0.0164, 0.4036, 0.9273], ["O", 0.7493, 0.0587, 0.8185], ["O", 0.3888, 0.4864, 0.8475], ["O", 0.0012, 0.7751, 0.7654], ["O", 0.1909, 0.4611, 0.897], ["O", 0.6553, 0.9799, 0.7007], ["O", 0.2917, 0.5208, 0.7724], ["Sc", 0.2862, 0.6068, 0.7287], ["Sc", 0.7455, 0.8624, 0.8238], ["N", 0.1654, 0.4509, 0.7043], ["Y", 0.9083, 0.084, 0.9491], ["Y", 0.3378, 0.5029, 0.67], ["N", 0.5413, 0.1092, 0.8967], ["O", 0.4437, 0.3749, 0.7809], ["N", 0.8363, 0.1564, 0.6503]]}, "structure_after_r2scan": {"lattice_angstrom": [[9.567, 5.524, 0.0], [-9.567, 5.524, 0.0], [0.0, 0.0, 46.147]], "sites_fractional": [["Ga", 0.0003, 0.4921, 0.6061], ["Ga", 0.1675, 0.8289, 0.6069], ["Ga", 0.0015, 0.9947, 0.6085], ["Ga", 0.1682, 0.3272, 0.6075], ["Ga", 0.3345, 0.664, 0.6077], ["Ga", 0.3338, 0.161, 0.61], ["Ga", 0.503, 0.4944, 0.6102], ["Ga", 0.6672, 0.8246, 0.6109], ["Ga", 0.5017, 0.9943, 0.6086], ["Ga", 0.6676, 0.326, 0.6085], ["Ga", 0.8329, 0.6618, 0.6061], ["Ga", 0.8339, 0.159, 0.6092], ["N", 0.1673, 0.6623, 0.5937], ["N", 0.3357, 0.9967, 0.5952], ["N", 0.1694, 0.1599, 0.5943], ["N", 0.3365, 0.4972, 0.5946], ["N", 0.5031, 0.8302, 0.5947], ["N", 0.4995, 0.3259, 0.5952], ["N", 0.6662, 0.6608, 0.594], ["N", 0.8334, 0.9919, 0.5949], ["N", 0.6669, 0.1598, 0.5943], ["N", 0.8325, 0.4934, 0.5939], ["N", 0.0013, 0.8293, 0.5938], ["N", 0.0001, 0.3261, 0.5935], ["Ga", 0.1672, 0.6662, 0.5515], ["Ga", 0.3344, 0.0006, 0.5522], ["Ga", 0.1673, 0.1657, 0.5521], ["Ga", 0.3343, 0.4998, 0.5523], ["Ga", 0.5013, 0.8334, 0.5523], ["Ga", 0.4997, 0.3325, 0.5526], ["Ga", 0.6658, 0.6663, 0.5521], ["Ga", 0.8329, 0.9986, 0.5526], ["Ga", 0.6669, 0.1658, 0.5522], ["Ga", 0.8327, 0.4988, 0.5516], ["Ga", 0.0001, 0.8335, 0.5516], ["Ga", 0.9998, 0.3317, 0.5516], ["N", 0.0, 0.5, 0.5379], ["N", 0.1667, 0.8333, 0.5379], ["N", 0.0, 0.0, 0.5379], ["N", 0.1667, 0.3333, 0.5379], ["N", 0.3333, 0.6667, 0.5379], ["N", 0.3333, 0.1667, 0.5379], ["N", 0.5, 0.5, 0.5379], ["N", 0.6667, 0.8333, 0.5379], ["N", 0.5, 0.0, 0.5379], ["N", 0.6667, 0.3333, 0.5379], ["N", 0.8333, 0.6667, 0.5379], ["N", 0.8333, 0.1667, 0.5379], ["Ga", 0.0, 0.5, 0.4954], ["Ga", 0.1667, 0.8333, 0.4954], ["Ga", 0.0, 0.0, 0.4954], ["Ga", 0.1667, 0.3333, 0.4954], ["Ga", 0.3333, 0.6667, 0.4954], ["Ga", 0.3333, 0.1667, 0.4954], ["Ga", 0.5, 0.5, 0.4954], ["Ga", 0.6667, 0.8333, 0.4954], ["Ga", 0.5, 0.0, 0.4954], ["Ga", 0.6667, 0.3333, 0.4954], ["Ga", 0.8333, 0.6667, 0.4954], ["Ga", 0.8333, 0.1667, 0.4954], ["N", 0.1667, 0.6667, 0.4816], ["N", 0.3333, 1.0, 0.4816], ["N", 0.1667, 0.1667, 0.4816], ["N", 0.3333, 0.5, 0.4816], ["N", 0.5, 0.8333, 0.4816], ["N", 0.5, 0.3333, 0.4816], ["N", 0.6667, 0.6667, 0.4816], ["N", 0.8333, 1.0, 0.4816], ["N", 0.6667, 0.1667, 0.4816], ["N", 0.8333, 0.5, 0.4816], ["N", 0.0, 0.8333, 0.4816], ["N", 1.0, 0.3333, 0.4816], ["Ga", 0.1667, 0.6667, 0.4392], ["Ga", 0.3333, 1.0, 0.4392], ["Ga", 0.1667, 0.1667, 0.4392], ["Ga", 0.3333, 0.5, 0.4392], ["Ga", 0.5, 0.8333, 0.4392], ["Ga", 0.5, 0.3333, 0.4392], ["Ga", 0.6667, 0.6667, 0.4392], ["Ga", 0.8333, 1.0, 0.4392], ["Ga", 0.6667, 0.1667, 0.4392], ["Ga", 0.8333, 0.5, 0.4392], ["Ga", 0.0, 0.8333, 0.4392], ["Ga", 1.0, 0.3333, 0.4392], ["N", 0.0, 0.5, 0.4253], ["N", 0.1667, 0.8333, 0.4253], ["N", 0.0, 0.0, 0.4253], ["N", 0.1667, 0.3333, 0.4253], ["N", 0.3333, 0.6667, 0.4253], ["N", 0.3333, 0.1667, 0.4253], ["N", 0.5, 0.5, 0.4253], ["N", 0.6667, 0.8333, 0.4253], ["N", 0.5, 0.0, 0.4253], ["N", 0.6667, 0.3333, 0.4253], ["N", 0.8333, 0.6667, 0.4253], ["N", 0.8333, 0.1667, 0.4253], ["Ga", 0.0, 0.5, 0.3829], ["Ga", 0.1667, 0.8333, 0.3829], ["Ga", 0.0, 0.0, 0.3829], ["Ga", 0.1667, 0.3333, 0.3829], ["Ga", 0.3333, 0.6667, 0.3829], ["Ga", 0.3333, 0.1667, 0.3829], ["Ga", 0.5, 0.5, 0.3829], ["Ga", 0.6667, 0.8333, 0.3829], ["Ga", 0.5, 0.0, 0.3829], ["Ga", 0.6667, 0.3333, 0.3829], ["Ga", 0.8333, 0.6667, 0.3829], ["Ga", 0.8333, 0.1667, 0.3829], ["N", 0.1667, 0.6667, 0.369], ["N", 0.3333, 1.0, 0.369], ["N", 0.1667, 0.1667, 0.369], ["N", 0.3333, 0.5, 0.369], ["N", 0.5, 0.8333, 0.369], ["N", 0.5, 0.3333, 0.369], ["N", 0.6667, 0.6667, 0.369], ["N", 0.8333, 1.0, 0.369], ["N", 0.6667, 0.1667, 0.369], ["N", 0.8333, 0.5, 0.369], ["N", 0.0, 0.8333, 0.369], ["N", 1.0, 0.3333, 0.369], ["H", 0.3333, 1.0, 0.3469], ["H", 0.1667, 0.1667, 0.3469], ["H", 0.3333, 0.5, 0.3469], ["H", 0.5, 0.8333, 0.3469], ["H", 0.6667, 0.6667, 0.3469], ["H", 0.6667, 0.1667, 0.3469], ["H", 0.8333, 0.5, 0.3469], ["H", 0.0, 0.8333, 0.3469], ["H", 1.0, 0.3333, 0.3469], ["Ga", 0.9973, 0.5109, 0.9968], ["Ga", 0.1685, 0.8407, 0.999], ["Ga", 0.0064, 0.0011, 0.004], ["Ga", 0.1555, 0.3284, 0.9963], ["Ga", 0.3287, 0.666, 0.9936], ["Ga", 0.3368, 0.1759, 0.0001], ["Ga", 0.5028, 0.5087, 0.9985], ["Ga", 0.6629, 0.8428, 0.998], ["Ga", 0.4919, 0.0024, 0.9948], ["Ga", 0.665, 0.3399, 0.999], ["Ga", 0.8333, 0.6728, 0.0081], ["Ga", 0.8313, 0.1773, 0.0092], ["N", 0.1656, 0.6706, 0.0121], ["N", 0.3335, 0.0072, 0.0139], ["N", 0.1684, 0.1727, 0.0147], ["N", 0.3288, 0.4988, 0.0114], ["N", 0.4953, 0.8363, 0.0117], ["N", 0.5032, 0.3437, 0.0139], ["N", 0.6679, 0.6784, 0.0137], ["N", 0.8347, 0.0079, 0.0136], ["N", 0.6602, 0.1701, 0.0133], ["N", 0.831, 0.5037, 0.0143], ["N", 0.0021, 0.8338, 0.0164], ["N", 0.9993, 0.3452, 0.0139], ["Ga", 0.1677, 0.6674, 0.0545], ["Ga", 0.3337, 0.001, 0.0555], ["Ga", 0.169, 0.1695, 0.0563], ["Ga", 0.3322, 0.5003, 0.0542], ["Ga", 0.4973, 0.8332, 0.0542], ["Ga", 0.4999, 0.3349, 0.0558], ["Ga", 0.6641, 0.6676, 0.0567], ["Ga", 0.8326, 0.9987, 0.057], ["Ga", 0.6615, 0.1659, 0.0564], ["Ga", 0.8336, 0.4984, 0.0567], ["Ga", 0.0027, 0.8341, 0.0581], ["Ga", 0.0039, 0.3381, 0.0566], ["N", 0.0, 0.5, 0.0702], ["N", 0.1667, 0.8333, 0.0702], ["N", 0.0, 0.0, 0.0702], ["N", 0.1667, 0.3333, 0.0702], ["N", 0.3333, 0.6667, 0.0702], ["N", 0.3333, 0.1667, 0.0702], ["N", 0.5, 0.5, 0.0702], ["N", 0.6667, 0.8333, 0.0702], ["N", 0.5, 0.0, 0.0702], ["N", 0.6667, 0.3333, 0.0702], ["N", 0.8333, 0.6667, 0.0702], ["N", 0.8333, 0.1667, 0.0702], ["Ga", 0.0, 0.5, 0.1126], ["Ga", 0.1667, 0.8333, 0.1126], ["Ga", 0.0, 0.0, 0.1126], ["Ga", 0.1667, 0.3333, 0.1126], ["Ga", 0.3333, 0.6667, 0.1126], ["Ga", 0.3333, 0.1667, 0.1126], ["Ga", 0.5, 0.5, 0.1126], ["Ga", 0.6667, 0.8333, 0.1126], ["Ga", 0.5, 0.0, 0.1126], ["Ga", 0.6667, 0.3333, 0.1126], ["Ga", 0.8333, 0.6667, 0.1126], ["Ga", 0.8333, 0.1667, 0.1126], ["N", 0.1667, 0.6667, 0.1264], ["N", 0.3333, 1.0, 0.1264], ["N", 0.1667, 0.1667, 0.1264], ["N", 0.3333, 0.5, 0.1264], ["N", 0.5, 0.8333, 0.1264], ["N", 0.5, 0.3333, 0.1264], ["N", 0.6667, 0.6667, 0.1264], ["N", 0.8333, 1.0, 0.1264], ["N", 0.6667, 0.1667, 0.1264], ["N", 0.8333, 0.5, 0.1264], ["N", 0.0, 0.8333, 0.1264], ["N", 1.0, 0.3333, 0.1264], ["Ga", 0.1667, 0.6667, 0.1688], ["Ga", 0.3333, 1.0, 0.1688], ["Ga", 0.1667, 0.1667, 0.1688], ["Ga", 0.3333, 0.5, 0.1688], ["Ga", 0.5, 0.8333, 0.1688], ["Ga", 0.5, 0.3333, 0.1688], ["Ga", 0.6667, 0.6667, 0.1688], ["Ga", 0.8333, 1.0, 0.1688], ["Ga", 0.6667, 0.1667, 0.1688], ["Ga", 0.8333, 0.5, 0.1688], ["Ga", 0.0, 0.8333, 0.1688], ["Ga", 1.0, 0.3333, 0.1688], ["N", 0.0, 0.5, 0.1827], ["N", 0.1667, 0.8333, 0.1827], ["N", 0.0, 0.0, 0.1827], ["N", 0.1667, 0.3333, 0.1827], ["N", 0.3333, 0.6667, 0.1827], ["N", 0.3333, 0.1667, 0.1827], ["N", 0.5, 0.5, 0.1827], ["N", 0.6667, 0.8333, 0.1827], ["N", 0.5, 0.0, 0.1827], ["N", 0.6667, 0.3333, 0.1827], ["N", 0.8333, 0.6667, 0.1827], ["N", 0.8333, 0.1667, 0.1827], ["Ga", 0.0, 0.5, 0.2251], ["Ga", 0.1667, 0.8333, 0.2251], ["Ga", 0.0, 0.0, 0.2251], ["Ga", 0.1667, 0.3333, 0.2251], ["Ga", 0.3333, 0.6667, 0.2251], ["Ga", 0.3333, 0.1667, 0.2251], ["Ga", 0.5, 0.5, 0.2251], ["Ga", 0.6667, 0.8333, 0.2251], ["Ga", 0.5, 0.0, 0.2251], ["Ga", 0.6667, 0.3333, 0.2251], ["Ga", 0.8333, 0.6667, 0.2251], ["Ga", 0.8333, 0.1667, 0.2251], ["N", 0.1667, 0.6667, 0.239], ["N", 0.3333, 1.0, 0.239], ["N", 0.1667, 0.1667, 0.239], ["N", 0.3333, 0.5, 0.239], ["N", 0.5, 0.8333, 0.239], ["N", 0.5, 0.3333, 0.239], ["N", 0.6667, 0.6667, 0.239], ["N", 0.8333, 1.0, 0.239], ["N", 0.6667, 0.1667, 0.239], ["N", 0.8333, 0.5, 0.239], ["N", 0.0, 0.8333, 0.239], ["N", 1.0, 0.3333, 0.239], ["H", 0.3333, 1.0, 0.2611], ["H", 0.1667, 0.1667, 0.2611], ["H", 0.3333, 0.5, 0.2611], ["H", 0.5, 0.8333, 0.2611], ["H", 0.6667, 0.6667, 0.2611], ["H", 0.6667, 0.1667, 0.2611], ["H", 0.8333, 0.5, 0.2611], ["H", 0.0, 0.8333, 0.2611], ["H", 1.0, 0.3333, 0.2611], ["O", 0.1694, 0.9162, 0.9008], ["O", 0.9148, 0.501, 0.8972], ["O", 0.8587, 0.2575, 0.7683], ["Y", 0.584, 0.3133, 0.8036], ["Sc", 0.4748, 0.3916, 0.8793], ["Y", 0.147, 0.3561, 0.854], ["N", 0.6732, 0.5037, 0.7058], ["O", 0.9078, 0.2438, 0.8624], ["Sc", 0.5436, 0.4765, 0.7388], ["O", 0.0015, 0.4902, 0.6465], ["O", 0.3767, 0.311, 0.7165], ["N", 0.1914, 0.0584, 0.7754], ["Sc", 0.1398, 0.7676, 0.7357], ["Sc", 0.837, 0.0571, 0.8821], ["N", 0.482, 0.0201, 0.9546], ["O", 0.3028, 0.7916, 0.7108], ["O", 0.1637, 0.8201, 0.6473], ["Y", 0.0863, 0.6268, 0.865], ["Y", 0.4683, 0.5665, 0.803], ["N", 0.0931, 0.4976, 0.8284], ["O", 0.049, 0.2214, 0.8146], ["Y", 0.1702, 0.0531, 0.9352], ["O", 0.6884, 0.8804, 0.9582], ["N", 0.6431, 0.9512, 0.7623], ["Sc", 0.1593, 0.1599, 0.6704], ["O", 0.2652, 0.7895, 0.7805], ["O", 0.6859, 0.6446, 0.8169], ["Sc", 0.7967, 0.5158, 0.931], ["Sc", 0.0054, 0.3302, 0.6676], ["Sc", 0.0019, 0.6538, 0.6635], ["O", 0.3258, 0.1441, 0.6527], ["O", 0.0144, 0.9998, 0.6489], ["O", 0.7125, 0.4758, 0.7664], ["Y", 0.9525, 0.8333, 0.885], ["N", 0.1028, 0.2936, 0.9565], ["O", 0.8606, 0.8936, 0.7879], ["Sc", 0.5081, 0.2153, 0.9345], ["Y", 0.3126, 0.956, 0.6789], ["Sc", 0.6851, 0.6405, 0.6709], ["N", 0.6627, 0.8067, 0.6522], ["O", 0.9568, 0.5127, 0.9578], ["O", 0.0004, 0.9717, 0.9656], ["Sc", 0.6441, 0.8196, 0.7324], ["Y", 0.5004, 0.9412, 0.8], ["Sc", 0.6365, 0.7129, 0.93], ["N", 0.8121, 0.171, 0.9185], ["O", 0.5139, 0.7675, 0.8259], ["O", 0.7608, 0.3441, 0.8292], ["O", 0.8063, 0.6982, 0.9202], ["Y", 0.8425, 0.9837, 0.6764], ["N", 0.5153, 0.4871, 0.651], ["O", 0.667, 0.3566, 0.9596], ["O", 0.1806, 0.9693, 0.7173], ["Y", 0.3196, 0.4636, 0.9369], ["Y", 0.518, 0.321, 0.6778], ["O", 0.6322, 0.3938, 0.9045], ["O", 0.2942, 0.7573, 0.8835], ["Sc", 0.1607, 0.5813, 0.7879], ["O", 0.5318, 0.5523, 0.9595], ["O", 0.6287, 0.8603, 0.8982], ["O", 0.835, 0.8704, 0.7196], ["O", 0.4969, 0.9836, 0.6506], ["Y", 0.3545, 0.0539, 0.8703], ["Y", 0.1561, 0.887, 0.8045], ["O", 0.8329, 0.2919, 0.7069], ["Sc", 0.0181, 0.9589, 0.7463], ["Y", 0.7182, 0.2894, 0.8762], ["Y", 0.2879, 0.8178, 0.9319], ["Sc", 0.0058, 0.2967, 0.7288], ["O", 0.0419, 0.7801, 0.8461], ["O", 0.1668, 0.8638, 0.9602], ["O", 0.4899, 0.567, 0.9019], ["O", 0.658, 0.2969, 0.6483], ["Y", 0.8457, 0.4877, 0.7289], ["Y", 0.3613, 0.1373, 0.743], ["Y", 0.4408, 0.6928, 0.8725], ["O", 0.4763, 0.665, 0.7064], ["O", 0.3452, 0.6743, 0.6479], ["O", 0.3501, 0.2049, 0.9606], ["Sc", 0.8427, 0.0669, 0.7798], ["O", 0.8422, 0.6602, 0.6464], ["N", 0.1671, 0.3176, 0.648], ["O", 0.6058, 0.6575, 0.761], ["O", 0.0199, 0.1477, 0.7529], ["O", 0.5032, 0.2766, 0.8496], ["O", 0.9954, 0.6692, 0.7053], ["O", 0.8467, 0.9084, 0.858], ["O", 0.3609, 0.9865, 0.8263], ["Sc", 0.6105, 0.0091, 0.9235], ["O", 0.5255, 0.1382, 0.7725], ["O", 0.9774, 0.0325, 0.9073], ["N", 0.3125, 0.6491, 0.953], ["O", 0.0736, 0.5586, 0.7489], ["O", 0.0146, 0.1722, 0.6964], ["Sc", 0.7872, 0.6817, 0.7795], ["O", 0.3367, 0.2241, 0.9009], ["Y", 0.659, 0.126, 0.7377], ["Sc", 0.6754, 0.1525, 0.6706], ["Sc", 0.8945, 0.287, 0.8187], ["Y", 0.1967, 0.2563, 0.782], ["O", 0.5033, 0.1323, 0.7049], ["Sc", 0.5077, 0.8198, 0.6717], ["Y", 0.0041, 0.3922, 0.9261], ["O", 0.7394, 0.0487, 0.818], ["O", 0.3777, 0.4699, 0.8466], ["O", 0.9926, 0.7673, 0.7646], ["O", 0.1846, 0.4607, 0.8962], ["O", 0.6517, 0.9769, 0.7001], ["O", 0.2846, 0.5144, 0.7717], ["Sc", 0.2827, 0.6052, 0.7284], ["Sc", 0.7347, 0.8527, 0.8237], ["N", 0.1612, 0.4498, 0.704], ["Y", 0.9012, 0.0761, 0.9488], ["Y", 0.3355, 0.5007, 0.6702], ["N", 0.5325, 0.0983, 0.8964], ["O", 0.4346, 0.3643, 0.7803], ["N", 0.8328, 0.1555, 0.6499]]}, "definitions": "The barrier for holes is the channel's valence edge less the insulator's, and that for electrons is the insulator's conduction edge less the channel's. By our own rule, the glass's valence edge passes over one filled level for every 20 anions, which in oxides usually puts it 0.2 to 0.7 eV under the highest, and with nitrogen can put it further. Its conduction edge passes over up to as many empty levels that are spread over fewer than ten atoms.", "run_times": ["r²SCAN and HSE06 on the channel's crystal (4 atoms): 11 s on 16 vCPUs (Intel Xeon).", "melt, quench and vibrations of the glass with PET-MAD, 6 runs (104 atoms): 1,481 to 5,841 s each on 4 vCPUs (AMD EPYC).", "r²SCAN relaxation of the glass in the DFT code, 6 runs (104 atoms): 100 to 477 s each on 16 vCPUs (AMD EPYC).", "levels of the glass in the DFT code, once with HSE06 and twice with dielectric-dependent PBE0, 6 runs (104 atoms): 223 to 449 s each on 16 vCPUs (AMD EPYC, Intel Xeon).", "melt and quench of the insulator on the channel with PET-MAD, 10 runs (285 atoms): 625 to 1,804 s each on 16 vCPUs (AMD EPYC, Intel Xeon).", "r²SCAN relaxation of the stack in the DFT code, 10 runs (375 atoms): 443 to 846 s each on 16 vCPUs (Intel Xeon)."]}